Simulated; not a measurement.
{"formula": "Fe3Pd2", "space_group": "P4/mmm", "property": "orbital make-up of the electronic states", "method": {"name": "r²SCAN, with Löwdin's projections of the states", "program": "our DFT code", "known_error": "In our tests on 61 crystals, our DFT code and VASP agreed within 0.05 eV on a centre and 1 point on a share nine times in ten, but another choice of orbitals often changes a share by 10 to 60% of itself, and typically moves a centre by 0.1 eV, or by 0.3 for an early metal's d and 0.7 for a metal's p."}, "notes": ["Our DFT code projects the states on free atoms' orbitals, made orthogonal by Löwdin's method, and our own script averages over energy, so counts and shares are approximate.", "A shell's centre is the mean energy of the middle 80% of its filled states, over all its element's atoms, and its marks are the means around their 10% and 90% points. Its count includes its share of the bonds, so a formally empty shell has one too.", "Energies are from the Fermi level, and states are counted down to −12 eV. A shell may have gaps between its marks, so its centre is a mean and needn't be a level. Weight in a distant band can pull a mark far out, and the centre too.", "Densities of states are of both spins, and are converged to about 5%, except beside narrow peaks and in dips. Those at the Fermi level are averaged over about 0.1 eV, so beside a steep edge they take in its tail.", "The rest of the states lies in shells that aren't named, such as most elements' outer s, or in no orbital, as between the atoms. Most metals' empty p shells aren't projected on, so their neighbours' counts and shares take in part of that weight.", "The remaining notes are on the crystal's structure and ground state.", "r²SCAN puts the magnetic metals Cr, Fe and Co too low in energy beside many of their compounds, so one that has been made can seem unstable, most of all where that element is among its competing phases.", "r²SCAN can give a metal moments that are too large, or that the real one lacks, and can choose the wrong order."], "values": {"filled_shells": {"Fe 3d": {"electrons_per_atom": 6.6, "centre_eV": -3.11, "lower_mark_eV": -5.2, "upper_mark_eV": -0.9}, "Pd 4d": {"electrons_per_atom": 9.3, "centre_eV": -3.55, "lower_mark_eV": -5.5, "upper_mark_eV": -1.7}}, "states_at_the_fermi_level_per_eV_per_atom": 0.63, "mean_states_per_eV_per_atom_in_ranges_from_the_fermi_level": {"−1.5 to 0 eV": 0.76, "−0.3 to 0 eV": 0.62, "0 to 0.3 eV": 0.62, "0 to 1.5 eV": 0.88}, "shares_at_the_fermi_level_percent": {"Fe 3d": 71, "Pd 4d": 11, "the rest": 18}, "states_at_the_fermi_level_per_eV_per_atom_of_its_element": {"Fe 3d": 0.75, "Pd 4d": 0.17}}, "structure": {"cell": {"a": 2.739, "c": 17.825}, "sites": [["Fe", "1a", 0, 0, 0], ["Fe", "1d", 0.5, 0.5, 0.5], ["Fe", "2g", 0, 0, 0.2071], ["Fe", "2g", 0, 0, 0.4123], ["Pd", "2h", 0.5, 0.5, 0.1031], ["Pd", "2h", 0.5, 0.5, 0.3119]], "relaxed_in": "r²SCAN", "starting_structure": "a guess, made by putting other elements into another crystal's structure, and relaxing or resizing it with learned potentials"}, "ground_state": {"method": "r²SCAN", "program": "our DFT code", "energy_above_hull_meV_per_atom": 13, "magnetic_order": "ferromagnetic"}, "notes_on_the_results": {"notes": ["Within 1.5 eV of the Fermi level the density of states, per eV and atom and averaged over about 0.1 eV, is highest (1.34) at the lower end of that range. Within 1.5 eV of the Fermi level it is lowest (0.59) at −0.15 eV."]}, "run_times": {"this_property": ["Our DFT code, r²SCAN single point with density of states (10 atoms, 507 k-points, 2,304-point k-mesh for the density of states, spin-polarised): 48 s on 16 vCPUs (AMD EPYC)."]}}